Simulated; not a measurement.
{"step": "Mo((CH3)3CN)2(HN(CH3)2)(N(CH3)2)(NH)* → Mo((CH3)3CN)2(N(CH3)2)(NH)* + HN(CH3)2*", "face": "β-Mo₂N(001)", "about": "Part of a network of reactions for the thermal atomic layer deposition of Mo2N on itself. The slab was cut from the crystal at rev-vdW-DF2's lattice (a = 4.244, c = 7.987 Å), and is 10.3 Å thick, with its lowest 67% of atoms held and Mo and N outermost. In rev-vdW-DF2 it had the lowest surface energy of 12 endings with the film's own formula, of 8 low-index faces that aren't polar, each in its smallest cell. In rev-vdW-DF2's tests of this slab with Cl, CO and an adatom, a finer k-mesh than the energies' moved an energy of adsorption by up to 0.03 eV (1.3%), a wider cell (where the site was the same) by 0.01 eV (0.4%), and more held layers by 0.01 eV (0.6%), where the percentages are of those energies' mean size. In rev-vdW-DF2 3.5% of the bulk crystal's phonon modes are imaginary, down to 125i cm⁻¹, so it may distort, though this slab didn't. By that functional's static energies this ending would take up more N wherever the film is stable, so a lone fragment here binds to a face that would probably be partly covered. Vibrations are taken on a rigid slab, so by the reduced mass the stretch of a bond to one of its N, other than H's, can be a quarter or more too low. The film is taken to be this form of the crystal, though it may grow in another, or be amorphous.", "method": "Plane-wave PAW DFT in our DFT code. rev-vdW-DF2 made the structures and vibrations, from starts that learned potentials proposed, and r²SCAN+rVV10, optB88-vdW and RPBE are single points on those structures. optB88-vdW is close kin to rev-vdW-DF2, so their agreement shows little, and RPBE has no dispersion, so it binds large fragments too weakly. A star marks what is adsorbed. Each fragment is alone in its cell on a clean face, where a film that grows is crowded and rough. Energies are electronic, with no zero-point energy unless they say so. The slab is Mo108N54, with its lowest 108 atoms held, in a cell of 1.62 nm² by 32.5 Å, with a dipole correction. Its k-mesh is 2×2 shifted for structures and 2×2 shifted for energies, which are extrapolated from a Gaussian smearing of 0.2 eV. Each energy had a search for lower electronic states. rev-vdW-DF2's also tested for a magnet, and the other methods have spin only where it found one. Wavenumbers are with the slab held still, so by the reduced mass the stretch of a bond to one of its atoms is too low, by up to about half where that atom is much the lighter. Reactants and products are each at their lowest found, and apart, from runs that aren't among those timed here. Atoms count as bonded within 1.22 times the sum of their covalent radii plus 0.1 Å, and hollows of different stacking aren't told apart.", "search": "The learned potential PET-MAD began 18 scans and 40 guesses with the bonds half made, and refined the lowest, which it also tried at 24 other places. Another learned potential climbed from 32 copies of the lowest tops. DFT tried 3 of the lowest paths, and a lower one may exist. Moves between sites and conformers are taken to be faster than the step. One calculator jumped between all these structures, which is the likely cause of any warning on its trajectory's energy.", "known_errors": ["Against 15 barriers of small molecules on Ru, Rh, Ir and NiAl, derived from measurements (three are those of functionals that match molecular beams, one of them RPBE), the mean absolute error was 0.41 eV (46% of the mean size) in rev-vdW-DF2, 0.50 (55%) in r²SCAN+rVV10, 0.35 (39%) in optB88-vdW and 0.16 (18%) in RPBE. On average rev-vdW-DF2 put the 7 from the gas 0.56 eV (77%) too low, the 5 splittings on the surface 0.29 eV (31%) too low and the 3 recombinations 0.28 eV (22%) too high. In rev-vdW-DF2, 29 differences between them of over 0.2 eV (0.87 on average) were 58% off, and 86% had the right sign. So rev-vdW-DF2 missed our pass mark (0.2 eV and 25%, with differences under 50% off and 85% right in sign). RPBE met it. Trends between faces are barely tested. No measured case had a halogen, a precursor or a large ligand, or was on Mo or a silicide.", "In all 26 whole reactions that were checked against tabulated enthalpies (of metal halides, carbonyls and RuO₄), all four methods put the way from the gaseous precursor to the film too far uphill, by a mean 1.6 to 1.9 eV a molecule (47% to 57% of the mean size). Their spread doesn't show this error, and how it's shared among the steps is unknown.", "A random 162 steps were searched again on PET-MAD alone, about three times as hard and from another seed. In rev-vdW-DF2 its top was over 0.1 eV lower (about 14% of a typical barrier) in 24, and that much higher in 11. Only 10 of the lower ones were converged saddles that lead to the products, and those were at most 0.5 eV lower.", "As a test of the program alone, VASP made r²SCAN+rVV10 single points on the same structures for 1099 steps of smaller fragments without spin. Its barriers differed from our DFT code's by a mean 0.004 eV (0.6% of their mean size), and by at most 0.03."], "outcome": "The top is a saddle that was converged on DFT's forces, with a negative curvature along its mode. DFT relaxations from its two sides gave the structures before and after it. Those could stop at 0.05 eV/Å, so either may be a shelf and no true minimum.", "top_above_the_reactants_eV": {"rev-vdW-DF2": 0.1, "r²SCAN+rVV10": 0.12, "optB88-vdW": 0.07, "RPBE": -0.14, "range": "0.26 eV, 242% of their mean size (0.05 eV without RPBE)"}, "reaction_energy_eV": {"rev-vdW-DF2": -1.72, "r²SCAN+rVV10": -1.69, "optB88-vdW": -1.73, "RPBE": -1.96, "range": "0.27 eV, 15% of their mean size (0.04 eV without RPBE)", "signs": "agree"}, "rates": {"about": "By transition-state theory, at kT/h over the highest in free energy of the top and the two sides, with no tunnelling, diffusion or count of equivalent paths. Where two fragments meet, a constant is per site, and is to be multiplied by both coverages. The adsorbate's atoms vibrate harmonically on a rigid slab, with imaginary modes and those under 50 cm⁻¹ raised to that, which understates the entropy of what is loosely bound.", "°C": [200, 300, 400], "forward": {"rev-vdW-DF2_zero_point_change_to_the_top_eV": -0.03, "rev-vdW-DF2_prefactor_over_the_top_at_300_°C_per_s": "1.1e+13", "log10_rate_constant_per_s": {"rev-vdW-DF2": [12.3, 12.5, 12.6], "r²SCAN+rVV10": [12.0, 12.2, 12.4], "optB88-vdW": [12.5, 12.7, 12.8], "RPBE": [13.0, 13.1, 13.1], "range": [1.0, 0.9, 0.7], "range_without_RPBE": [0.5, 0.5, 0.4]}}, "backward": {"rev-vdW-DF2_zero_point_change_to_the_top_eV": -0.01, "rev-vdW-DF2_prefactor_over_the_top_at_300_°C_per_s": "1.1e+12", "log10_rate_constant_per_s": {"rev-vdW-DF2": [-7.2, -3.8, -1.5], "r²SCAN+rVV10": [-7.2, -3.8, -1.5], "optB88-vdW": [-7.1, -3.7, -1.4], "RPBE": [-9.1, -5.4, -2.7], "range": [2.0, 1.7, 1.3], "range_without_RPBE": [0.1, 0.1, 0.1]}}}, "in_rev-vdW-DF2": {"apart": {"Mo((CH3)3CN)2(HN(CH3)2)(N(CH3)2)(NH)*": "Mo to 4 Mo; H to 1 Mo (×2); N to 1 Mo (×4)", "Mo((CH3)3CN)2(N(CH3)2)(NH)*": "Mo to 4 Mo; N to 1 Mo (×4)", "HN(CH3)2*": "N to 1 Mo"}, "along_the_path": {"before": {"eV_against_the_top_on_the_structures_mesh": -0.09, "parting_Mo1–N34_Å": 2.48, "bonded": "Mo to 4 Mo; H to 1 Mo (×2); N to 1 Mo (×4)"}, "top": {"eV_against_the_top_on_the_structures_mesh": 0.0, "parting_Mo1–N34_Å": 2.91, "bonded": "Mo to 4 Mo; N to 1 Mo (×4)"}, "after": {"eV_against_the_top_on_the_structures_mesh": -0.83, "parting_Mo1–N34_Å": 4.77, "bonded": "Mo to 4 Mo; N to 1 Mo (×4)"}}, "at_the_top": {"bonds_to_the_slab_Å": {"Mo1–Mo(s)": [2.76, 2.78, 2.82, 2.99], "N15–Mo(s)": [1.96], "N29–Mo(s)": [1.99], "N44–Mo(s)": [2.21], "N49–Mo(s)": [1.96]}, "own_bonds_Å": {"C2–C6": 1.54, "C6–C7": 1.54, "C6–C11": 1.53, "Mo1–N15": 2.05, "C6–N15": 1.47, "C16–C20": 1.54, "C20–C21": 1.54, "C20–C25": 1.56, "Mo1–N29": 2.05, "C20–N29": 1.48, "C30–N34": 1.47, "N34–C36": 1.47, "Mo1–N44": 2.33, "C40–N44": 1.46, "N44–C45": 1.46, "Mo1–N49": 1.95}, "bader_charge_e": -1.58, "bader_charges_e": {"Mo1": 1.45, "C2": 0.01, "C6": 0.38, "C7": -0.01, "C11": 0.03, "N15": -1.12, "C16": -0.05, "C20": 0.37, "C21": 0.02, "C25": -0.0, "N29": -1.13, "C30": 0.33, "N34": -0.97, "C36": 0.32, "C40": 0.31, "N44": -1.07, "C45": 0.31, "N49": -1.14}, "work_function_eV": {"clean": 4.16, "with_it": 2.95}, "d_band_centre_of_the_bonded_atoms_when_clean_eV": -0.31, "largest_move_of_a_slab_atom_Å": 0.22, "wavenumbers_cm-1": "66i 50 59 71 79 79 91 121 127 137 150 156 163 170 184 195 201 206 216 225 233 235 243 253 264 275 277 285 289 294 301 305 316 334 339 345 362 368 391 394 398 413 424 425 481 497 508 511 525 537 585 610 651 759 767 779 804 870 877 887 892 910 916 925 930 951 956 977 987 992 1002 1005 1012 1045 1057 1093 1114 1115 1127 1143 1155 1162 1171 1178 1182 1191 1226 1276 1281 1298 1320 1337 1352 1355 1360 1388 1391 1394 1397 1403 1408 1410 1413 1416 1420 1421 1427 1429 1433 1438 1442 1446 1449 1451 1455 1458 1464 1477 2693 2698 2707 2768 2774 2840 2859 2867 2878 2880 2882 2944 2947 2949 2951 2955 2959 2980 2994 3001 3002 3011 3017 3019 3028 3033 3070 3077 3102 3108 3408 3458", "structure_Å": "Mo1 0.00 0.00 1.83; C2 1.47 3.78 2.64; H3 1.44 4.45 1.75; H4 1.75 4.43 3.48; H5 2.24 3.01 2.51; C6 0.08 3.14 2.85; C7 -0.99 4.24 2.70; H8 -0.74 5.11 3.34; H9 -0.99 4.61 1.65; H10 -1.99 3.89 2.98; C11 0.02 2.63 4.29; H12 -0.91 2.07 4.46; H13 0.87 1.97 4.48; H14 0.06 3.47 5.00; N15 -0.11 2.05 1.88; C16 -1.16 -4.30 2.27; H17 -2.21 -3.97 2.10; H18 -1.23 -5.17 2.95; H19 -0.68 -4.65 1.33; C20 -0.28 -3.18 2.85; C21 1.13 -3.75 3.04; H22 1.14 -4.59 3.76; H23 1.52 -4.15 2.08; H24 1.84 -2.98 3.38; C25 -0.89 -2.82 4.24; H26 -1.33 -1.82 4.24; H27 -0.15 -2.89 5.05; H28 -1.69 -3.53 4.51; N29 -0.20 -2.03 1.92; C30 0.10 -0.17 5.79; H31 0.29 -0.95 6.56; H32 0.35 0.80 6.23; H33 -0.98 -0.17 5.56; N34 0.89 -0.39 4.58; H35 0.71 -1.33 4.23; C36 2.32 -0.29 4.88; H37 2.62 0.76 5.00; H38 2.58 -0.82 5.81; H39 2.91 -0.73 4.06; C40 -2.98 1.24 2.50; H41 -2.44 2.14 2.19; H42 -4.04 1.30 2.14; H43 -3.04 1.20 3.61; N44 -2.32 0.04 1.97; C45 -3.09 -1.09 2.48; H46 -4.13 -1.08 2.06; H47 -2.61 -2.04 2.22; H48 -3.21 -1.04 3.58; N49 1.95 0.03 1.79; H50 2.69 0.35 2.41; Mo(s) -2.16 0.01 -0.23; Mo(s) 1.99 0.01 -0.17; Mo(s) -0.08 2.02 -0.08; Mo(s) -0.08 -2.00 -0.06"}}, "notes": ["Whatever has over nine atoms other than H is in a wider cell than the rest. Each energy is taken against its own cell's clean slab.", "In RPBE the top lies below the reactants or the products, so the barrier is only the rise to the higher of those."], "doubts": ["Some of these results are doubtful; see the notes after them."], "notes_on_the_results": {"doubts": ["Mo((CH3)3CN)2(N(CH3)2)(NH)* had the program's warning on its electronic state: density in vacuum."]}, "run_times": ["a search for a fragment's poses with the learned potential PET-MAD (212 atoms): 5,357 s on 16 vCPUs (Intel Xeon).", "a search for a step's saddles with the learned potential PET-MAD (212 atoms): 3,257 s on 16 vCPUs (AMD EPYC).", "rev-vdW-DF2 search for a saddle and its ends in our DFT code, with the learned potential PET-MAD choosing the steps (212 atoms): 5,579 s on 16 vCPUs (AMD EPYC).", "rev-vdW-DF2 relaxation of a slab in our DFT code (162 atoms): 446 s on 16 vCPUs (Intel Xeon).", "rev-vdW-DF2 single point on a slab in our DFT code, with a search for lower electronic states, 3 runs (162 to 212 atoms): 309 to 2,499 s each on 16 vCPUs (AMD EPYC, Intel Xeon).", "r²SCAN+rVV10 single point on a slab in our DFT code, with a search for lower electronic states, 2 runs (162 to 212 atoms): 648 to 1,123 s each on 16 vCPUs (AMD EPYC, Intel Xeon).", "optB88-vdW single point on a slab in our DFT code, with a search for lower electronic states, 2 runs (162 to 212 atoms): 107 to 136 s each on 16 vCPUs (AMD EPYC).", "RPBE single point on a slab in our DFT code, with a search for lower electronic states, 2 runs (162 to 212 atoms): 103 to 579 s each on 16 vCPUs (Intel Xeon).", "searches for saddles and their ends with a learned potential, and not DFT (212 atoms): 85 s on one shared H100.", "rev-vdW-DF2 force constants of an adsorbate by finite differences in our DFT code, 9 runs (212 atoms): 2,164 to 4,486 s each on 16 vCPUs (AMD EPYC, Intel Xeon)."]}